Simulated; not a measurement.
{"property": "capture of carriers at a defect's level", "host": "wurtzite GaN", "formula": "GaN", "space_group": "P6_3mc", "defect": "Na on a site of Ga", "symbol": "Na_Ga", "level": "(0/-1)", "series": ["Capture at the levels of Na_Ga in wurtzite GaN", "Capture at the (0/-1) level of Na_Ga in wurtzite GaN, alone and with a neighbouring defect", "Capture at the (0/-1) level of defects on a site of Ga in wurtzite GaN", "Capture at the (0/-1) level of Na on a cation's site, in several hosts"], "method": "Every value is calculated by DFT, and not measured, in our plane-wave PAW DFT code. Each is under its method's name: the screened hybrid HSE06; DD-r²SCAN, which is r²SCAN with a share of 1/ε∞ = 0.184 of unscreened exact exchange; the middle-range hybrid HISS; or plain r²SCAN, whose gap is too narrow. The cell has 156 sites, on r²SCAN's lattice, with one mean-value k-point and smooth cutoffs centred on 480 eV (HSE06 and HISS) and 510 eV (DD-r²SCAN and r²SCAN). Each charge's start came from a search of many sites, shapes and spins in r²SCAN and HSE06. HSE06 relaxed those starts. To find two states that a downhill path joins, one charge's structure is then given the other charge and relaxed. Each method relaxed both states at those spins, and followed each along the line through the minima, with closed shells kept unpolarised. Lower electronic states were searched for at both minima's structures, and not at the other points. The points take a looser SCF tolerance than the default, which moved a test's energy by under 0.2 meV. Where the carrier leaves its orbital on the defect, the difference of the two curves is extended as a straight line. Levels have Kumagai and Oba's correction (Phys. Rev. B 89, 195205), and count from that method's own band edges. The ions beyond the cell are added, as a second vibration that a point charge displaces, to the relaxation energies, Huang–Rhys factors, light, barriers and cross-sections. Cross-sections follow Alkauskas, Yan and Van de Walle (Phys. Rev. B 90, 075202), on each method's anharmonic curves. All take HSE06's electron–phonon coupling with the bands within 26 meV of the edge, uncorrected for the cell's charge, and a point charge's Sommerfeld factor at HSE06's harmonic mean mass. That analysis is by our own code. There is no spin–orbit coupling, dispersion term, vibrational entropy or narrowing of the gap by vibrations.", "lab_check": {"result": "This kind missed most of the marks that were set before it was compared with measurements. Only its levels passed. The figures are HSE06's, mostly for Si, Ge and GaN, and no gate oxide or silicon nitride was checked.", "levels": "Passed in HSE06 and DD-r²SCAN, and missed in the other two. 55 of 57 were found, and missed by 0.13 eV on average (10% of the gap), and by up to 0.67. DD-r²SCAN's missed by 0.13, HISS's by 0.18 and r²SCAN's by 0.28. Differences within a host missed by 0.14 eV, which is 90% of their mean size, though those over 0.2 eV had the right sign in 93% of pairs. The only three in oxides (Ga₂O₃ and ZnO) were all about 0.4 eV too shallow (34 to 71% of their depth). HSE06's gaps of GaN and AlN are 8% too narrow, and the other hybrids' 5 to 16% too wide. Oxides' gaps may be further off.", "relaxation_energies": "Missed. 20 were too large by 0.17 eV on average (53% of the measured mean), as an offset and not a factor, and the other hybrids' were larger still. In GaN about 0.07 eV of that comes from how the measured ones are defined. Changes within a host were good to 28%, and those over 0.1 eV had the right sign in 96% of pairs. Ten phonon energies were 37% too low, largely as they leave out the ions beyond the cell.", "light": "Missed. All 16 energies were too low, by 0.45 eV on average (17%; DD-r²SCAN's missed by 12% and HISS's by 11%) and by up to 1.3 in ZnO, though changes over 0.2 eV within a host all had the right sign. Ten widths in GaN were within 11% on average, but their order was unreliable.", "cross_sections": "Missed badly. 30 of 44 got a value. The 16 that release under three times their relaxation energy were off by a median factor of 10, and by up to 10⁵. The other 14 were off by a median factor of about 6,000, and by up to 10¹⁰ or more, nearly all too low, as were all 7 at attractive centres.", "barriers": "Missed. The cross-sections' own had a value for only 11, which missed by 0.02 eV on average, or as much as their size. Of the 16 classical barriers on the curves, 8 were under 0.1 eV, and the rest were 0.12 to 2.3 eV. So a high barrier or a small cross-section here doesn't show that the real capture is slow."}, "known_error": "A random sample, of 69 levels of 25 defects, was repeated in HSE06 in a cell about twice as large, at one k-point. In gaps over 2 eV the levels moved by 0.3% of the gap on average, the relaxation energies by 1.5% of their mean and the barriers by 5% of theirs. In narrower gaps those were 1.3%, 7% and 27%, the last mostly in a few cases. Cross-sections typically moved under twofold, but at worst by over 10⁵ (in Ge). By the later, fuller set of those repeats, about one in nine distances between the minima, and one in seven Huang–Rhys factors, moved by 10% or more. Searching 26 crossings in all coordinates changed their barriers by about 20% of their mean, and lowered 5 by over 0.1 eV. In a small cell, VASP's HSE06 repeated 172 sums of the two relaxation energies to 0.3% of their mean in the wider gaps, and to 0.5% in the narrower. In one more it ended in another electronic state, and was 55% higher. A barrier that rests on an extended curve is rough. Searching 47 defects again, with three times the random moves, found a state that was over 0.1 eV lower at 5 of their 154 stable charges (3%), all in oxides.", "definitions": "Q is the mass-weighted distance along the straight line from the higher charge's minimum (x = 0) to the lower's (x = 1). A charge's relaxation energy is its energy at the other's structure above its own minimum. Its phonon energy is from the cell's curvature along Q about that minimum, and its Huang–Rhys factor counts the phonons in its relaxation. A barrier on the curves is the least classical energy at which the two states meet, with the carrier at its band's edge. Tunnelling or a crossing off the line can make a real activation energy far lower, and a repulsive centre's field adds to it. Marcus's is (released − λ)²/4λ, for the mean relaxation energy λ, where the two are within twofold. A capture is inverted if it releases more than the final charge's relaxation energy. Light's energies are vertical ones, between the level and that band's edge. They're given where they lie in the gap and both charges keep the carrier on the defect, and don't show that it glows. A width is at half height, for a Gaussian. It takes one vibration along the line for all those in the cell, and so is narrower than they would give wherever soft and stiff ones both take part. A cross-section is for direct capture by many phonons alone, into one final structure, and is the coefficient over √(3kT/m), with the density-of-states mass. It leaves out capture through excited or hydrogen-like states, other vibrations, Auger capture and light, so a real one can be far larger. The carrier is taken to be in its band, though many oxides trap holes by themselves. A host's atom between the sites, with an empty site beside it, has sometimes just swung aside by about 1 Å, with its bonds whole. A small v is a vacancy.", "notes_with_values_in_HSE06_unless_they_name_another_method": ["Some of these results are doubtful; see the notes after them."], "band_gap_eV": {"HSE06": 3.21, "DD-r²SCAN": 3.69, "HISS": 4.06, "r²SCAN": 2.36}, "level_above_valence_band_eV": {"HSE06": 0.86, "DD-r²SCAN": 1.14, "HISS": 1.25, "r²SCAN": 0.47}, "distance_between_the_minima_u½Å": {"HSE06": 1.67, "DD-r²SCAN": 1.74, "HISS": 1.83, "r²SCAN": 1.02}, "longest_move_of_an_atom_Å": {"HSE06": 0.11, "DD-r²SCAN": 0.11, "HISS": 0.12, "r²SCAN": 0.06}, "part_of_each_relaxation_energy_from_ions_beyond_the_cell_eV": 0.14, "states": [{"charge": 0, "net_spin_μB": 2, "structure_in_HSE06": "One Na lies on a 4-fold site of Ga, with 4 N at 2.18 to 2.25 Å.", "relaxation_energy_eV": {"HSE06": 0.47, "DD-r²SCAN": 0.54, "HISS": 0.68, "r²SCAN": 0.25}, "phonon_energy_meV": {"HSE06": 33, "DD-r²SCAN": 34, "HISS": 37, "r²SCAN": 30}, "Huang_Rhys_factor": {"HSE06": 11.0, "DD-r²SCAN": 13.0, "HISS": 16.0, "r²SCAN": 5.0}}, {"charge": -1, "net_spin_μB": 1, "structure_in_HSE06": "One Na lies on a 4-fold site of Ga, with 4 N at 2.19 to 2.26 Å.", "relaxation_energy_eV": {"HSE06": 0.55, "DD-r²SCAN": 0.63, "HISS": 0.74, "r²SCAN": 0.25}, "phonon_energy_meV": {"HSE06": 38, "DD-r²SCAN": 38, "HISS": 40, "r²SCAN": 34}, "Huang_Rhys_factor": {"HSE06": 12.0, "DD-r²SCAN": 14.0, "HISS": 17.0, "r²SCAN": 4.9}}], "electron_capture": {"reaction": "Na_Ga(0) + e⁻ → Na_Ga(-1)", "centre": "neutral", "energy_released_eV": {"HSE06": 2.35, "DD-r²SCAN": 2.55, "HISS": 2.81, "r²SCAN": 1.89}, "barrier_rests_on_an_extended_curve_in": "HSE06, DD-r²SCAN, HISS and r²SCAN", "barrier_on_the_curves_eV": {"HSE06": "1.4 to over 2.5, by where the extension begins", "r²SCAN": "over 2.5"}, "Marcus's_barrier_eV": {"HSE06": 1.68, "DD-r²SCAN": 1.66, "HISS": 1.55, "r²SCAN": "over 2.5"}, "emitted_light_eV": {"HSE06": 1.8, "DD-r²SCAN": 1.92, "HISS": 2.07, "r²SCAN": 1.64}, "its_width_at_0_K_eV": {"DD-r²SCAN": 0.4, "HISS": 0.44, "r²SCAN": 0.3}, "absorbed_light_that_frees_the_carrier_eV": {"HSE06": 2.82, "DD-r²SCAN": 3.08, "HISS": 3.49, "r²SCAN": 2.14}, "doubts_on_the_cross_section": "The coupling along the line is very weak, as it is where symmetry forbids it, so other vibrations, or a band just past the edge, may carry the capture.", "direct_multiphonon_cross_section_at_300_K_cm²": {"DD-r²SCAN": "under 1e-24", "HISS": "under 1e-24", "r²SCAN": "under 1e-24"}, "in_HSE06": {"coupling_eV_per_u½Å": 0.0003, "coupling_taken_at": "Na_Ga(-1)", "Sommerfeld_factor_at_300_K": 1.0}}, "hole_capture": {"reaction": "Na_Ga(-1) + h⁺ → Na_Ga(0)", "centre": "attractive", "energy_released_eV": {"HSE06": 0.86, "DD-r²SCAN": 1.14, "HISS": 1.25, "r²SCAN": 0.47}, "barrier_rests_on_an_extended_curve_in": "HSE06, DD-r²SCAN, HISS and r²SCAN", "barrier_on_the_curves_eV": {"r²SCAN": 0.06}, "Marcus's_barrier_eV": {"HSE06": 0.06, "DD-r²SCAN": 0.13, "HISS": 0.1, "r²SCAN": 0.05}, "emitted_light_eV": {"HSE06": 0.39, "DD-r²SCAN": 0.61, "HISS": 0.57, "r²SCAN": 0.23}, "its_width_at_0_K_eV": {"DD-r²SCAN": 0.34, "HISS": 0.41}, "absorbed_light_that_frees_the_carrier_eV": {"HSE06": 1.41, "DD-r²SCAN": 1.77, "HISS": 1.99, "r²SCAN": 0.73}, "doubts_on_the_cross_section": "With the coupling at Na_Ga(0) instead, HSE06 gives 2.8e-14 cm², though that coupling may be another orbital's. An attractive centre often captures much faster through its hydrogen-like states.", "direct_multiphonon_cross_section_at_300_K_cm²": {"HSE06": 2.7e-15, "DD-r²SCAN": 3.9e-16, "HISS": 1.9e-15, "r²SCAN": 7.8e-15}, "its_range_among_the_hybrids_in_decades": 0.8, "in_HSE06": {"coupling_eV_per_u½Å": 0.065, "coupling_taken_at": "Na_Ga(-1)", "Sommerfeld_factor_at_300_K": 12.0, "coefficient_at_300_K_cm³_per_s": 2.7e-08, "cross_section_cm²": {"150 K": 3.1e-15, "450 K": 3.2e-15}, "its_activation_energy_near_300_K_eV": 0.01}}, "agreement_between_methods": {"the_level_lies": {"in the gap's lower half": "HSE06, DD-r²SCAN, HISS and r²SCAN"}, "the_lower_barrier_on_the_curves_is": {"the hole's": "DD-r²SCAN, HISS and r²SCAN"}, "the_electron's_capture_is": {"inverted": "HSE06, DD-r²SCAN, HISS and r²SCAN"}, "the_hole's_capture_is": {"inverted": "HSE06, DD-r²SCAN, HISS and r²SCAN"}, "range_of_λ_among_the_hybrids_as_percent_of_its_mean": 34}, "atoms_in_HSE06": {"orbital_that_takes_the_carrier": "By Löwdin's projections at x = 0.5 and one k-point, which can make like atoms differ, it has 58% on N3 (mostly p), 6% on N1 (mostly p) and 5% on N2 (mostly p), and 6% on the half of the atoms that is furthest from the defect.", "bonds_and_near_distances_that_change_most_Å_from_0_to_-1": ["Ga1–N3 1.955 → 1.871", "Ga2–N3 1.940 → 1.864", "N3–Ga3 1.942 → 1.871", "N3–Na1 2.247 → 2.186", "N5–Ga1 1.936 → 1.976", "Ga2–N6 1.935 → 1.969"], "columns": "atom | place at x = 0, in Å from the defect's middle | move to x = 1, in Å | moments at x = 0 and 1, in μB | Bader charges likewise", "nearest_atoms": ["Na1 | 0.00 0.00 0.00 | 0.02 0.03 0.04 | 0.06 0.03 | 0.82 0.82", "N1 | 0.00 2.08 -0.64 | 0.01 0.03 0.00 | 0.05 0.01 | -1.71 -1.72", "N2 | 0.00 0.03 2.20 | 0.01 0.01 0.04 | 0.05 0.01 | -1.71 -1.72", "N3 | -1.88 -1.03 -0.67 | 0.09 0.04 0.03 | 0.69 0.02 | -1.30 -1.72", "N4 | 1.88 -1.04 -0.67 | 0.01 0.00 0.00 | 0.70 0.71 | -1.29 -1.28", "N5 | 0.00 0.05 -3.13 | -0.01 0.00 -0.01 | 0.02 0.01 | -1.68 -1.68", "Ga1 | -1.62 -0.88 -2.60 | -0.01 -0.01 0.10 | 0.02 0.00 | 1.69 1.68", "Ga2 | -1.61 -2.79 0.11 | -0.02 0.08 -0.04 | 0.02 0.00 | 1.68 1.69", "Ga3 | -3.26 0.09 0.10 | 0.07 -0.06 -0.04 | 0.02 0.00 | 1.69 1.69", "N6 | 0.00 -3.63 -0.56 | -0.01 -0.01 0.00 | 0.00 0.00 | -1.69 -1.69"]}, "curves_in_HSE06": {"columns": "x | Q in u½Å | the cell's energy in eV above its own minimum, of Na_Ga(0) | of Na_Ga(-1). Brackets mark a point that the curve leaves out, as one charge's electrons are changing their state there or before it, and a dash one that wasn't obtained.", "points": ["-2.64 | -4.42 | 2.585 | –", "-1.92 | -3.21 | 1.391 | –", "-1.25 | -2.09 | 0.598 | –", "-0.62 | -1.04 | 0.147 | (0.646)", "0.00 | 0.00 | 0.000 | (0.407)", "0.25 | 0.42 | 0.023 | 0.249", "0.50 | 0.84 | 0.090 | 0.115", "0.75 | 1.26 | 0.194 | 0.029", "1.00 | 1.67 | 0.323 | 0.000", "1.55 | 2.60 | (0.537) | 0.148", "2.10 | 3.52 | – | 0.608", "2.66 | 4.46 | – | 1.406", "3.24 | 5.43 | – | 2.604"]}, "host_crystal": {"primitive_cell_Å": ["3.1839 0.0000 0.0000", "-1.5920 2.7574 0.0000", "0.0000 0.0000 5.1846"], "supercell_matrix": [[3, -1, 1], [-2, -3, 2], [1, -2, -2]], "nearest_image_Å": 12.6, "means_over_directions_in_r²SCAN": {"optical_permittivity": 5.43, "static_permittivity": 9.95, "mean_longitudinal_optical_phonon_meV": 91}, "masses_of_one_band_and_valley_in_HSE06": {"electron": {"density_of_states": 0.2, "harmonic_mean": 0.2}, "hole": {"density_of_states": 1.4, "harmonic_mean": 0.51}}}, "notes_on_the_results": {"notes_with_values_in_HSE06_unless_they_name_another_method": ["In HSE06 the range of the electron's barrier includes an extension from a point at which two orbitals seem to mix, which tends to be too high.", "In HSE06 the carrier changes its orbital on the defect between the minima. The curves keep to one orbital, so barriers beyond that change are less sure.", "In r²SCAN the carrier moves to other atoms on the way to the conduction band, and the curves follow it. Its first orbital might give a lower barrier."]}, "run_times": ["HSE06 relaxation and search for lower electronic states in our DFT code, 2 runs (156 atoms): 20 to 38 s each on one H200.", "HSE06 relaxation and search for lower electronic states in our DFT code (156 atoms): 24 s on one H100.", "HSE06 in our DFT code: both charges' relaxations, the points of both curves, and the searches for lower electronic states (156 atoms): 178 s on one H200.", "HSE06 relaxation of the perfect supercell, and band edges in the primitive cell, in our DFT code (156 atoms): 19 s on one H200.", "HSE06 electron–phonon couplings with the band edges in our DFT code (156 atoms): 148 s on one H200.", "DD-r²SCAN in our DFT code: both charges' relaxations, the points of both curves, and the searches for lower electronic states (156 atoms): 241 s on one H100.", "DD-r²SCAN relaxation of the perfect supercell, and band edges in the primitive cell, in our DFT code (156 atoms): 17 s on one H200.", "HISS in our DFT code: both charges' relaxations, the points of both curves, and the searches for lower electronic states (156 atoms): 251 s on one H200.", "HISS relaxation of the perfect supercell, and band edges in the primitive cell, in our DFT code (156 atoms): 28 s on one H200.", "r²SCAN in our DFT code: both charges' relaxations, the points of both curves, and the searches for lower electronic states (156 atoms): 892 s on 32 vCPUs (AMD EPYC).", "r²SCAN relaxation of the perfect supercell, and band edges in the primitive cell, in our DFT code (156 atoms): 12 s on one H200."]}